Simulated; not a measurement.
{"formula": "CaPt5Ge2", "space_group": "Immm", "property": "orbital make-up of the electronic states", "method": {"name": "r²SCAN, with Löwdin's projections of the states", "program": "our DFT code", "known_error": "In our tests on 61 crystals, our DFT code and VASP agreed within 0.05 eV on a centre and 1 point on a share nine times in ten, but another choice of orbitals often changes a share by 10 to 60% of itself, and typically moves a centre by 0.1 eV, or by 0.3 for an early metal's d and 0.7 for a metal's p."}, "notes": ["Our DFT code projects the states on free atoms' orbitals, made orthogonal by Löwdin's method, and our own script averages over energy, so counts and shares are approximate.", "A shell's centre is the mean energy of the middle 80% of its filled states, over all its element's atoms, and its marks are the means around their 10% and 90% points. Its count includes its share of the bonds, so a formally empty shell has one too.", "Energies are from the Fermi level, and states are counted down to −12 eV, or −17 for Ge 4s and Ge 4p. A shell may have gaps between its marks, so its centre is a mean and needn't be a level. Weight in a distant band can pull a mark far out, and the centre too.", "Densities of states are of both spins, and are converged to about 5%, except beside narrow peaks and in dips. Those at the Fermi level are averaged over about 0.1 eV, so beside a steep edge they take in its tail.", "The rest of the states lies in shells that aren't named, such as most elements' outer s, or in no orbital, as between the atoms. Most metals' empty p shells aren't projected on, so their neighbours' counts and shares take in part of that weight.", "The empty d shell of Ca is projected on for the shares, and not for the counts.", "The d shell of Ca is wide enough to take in part of the neighbours' states, so its weight at the Fermi level can be too high.", "These states are calculated without spin–orbit coupling, which would split Pt 5d."], "values": {"filled_shells": {"Pt 5d": {"electrons_per_atom": 9.0, "centre_eV": -3.63, "lower_mark_eV": -6.0, "upper_mark_eV": -1.5}, "Ge 4s": {"electrons_per_atom": 1.5, "centre_eV": -9.74, "lower_mark_eV": -11.6, "upper_mark_eV": -2.4}, "Ge 4p": {"electrons_per_atom": 2.9, "centre_eV": -4.81, "lower_mark_eV": -7.2, "upper_mark_eV": -1.0}}, "states_at_the_fermi_level_per_eV_per_atom": 0.31, "mean_states_per_eV_per_atom_in_ranges_from_the_fermi_level": {"−1.5 to 0 eV": 0.48, "−0.3 to 0 eV": 0.39, "0 to 0.3 eV": 0.28, "0 to 1.5 eV": 0.39}, "shares_at_the_fermi_level_percent": {"Pt 5d": 50, "Ge 4p": 24, "Ca 3d": 11, "Ge 4s": 3, "the rest": 13}, "states_at_the_fermi_level_per_eV_per_atom_of_its_element": {"Ca 3d": 0.26, "Pt 5d": 0.25, "Ge 4s": 0.037, "Ge 4p": 0.3}}, "structure": {"cell": {"a": 3.911, "b": 7.189, "c": 9.824}, "sites": [["Ca", "2a", 0, 0, 0], ["Pt", "2d", 0.5, 0, 0.5], ["Pt", "8l", 0, 0.1978, 0.3551], ["Ge", "4j", 0.5, 0, 0.2486]], "relaxed_in": "r²SCAN", "starting_structure": "a calculated one from the Open Quantum Materials Database"}, "ground_state": {"method": "r²SCAN", "program": "our DFT code", "energy_above_hull_meV_per_atom": 13, "magnetic_order": "none"}, "notes_on_the_results": {"notes": ["Within 1.5 eV of the Fermi level the density of states, per eV and atom and averaged over about 0.1 eV, is highest (0.89) at the lower end of that range. Within 1.5 eV of the Fermi level it is lowest (0.28) at +0.15 eV."]}, "run_times": {"this_property": ["Our DFT code, r²SCAN single point with density of states, 2 runs (8 atoms, 10×10×10 k-mesh, 19×19×19 k-mesh for the density of states): 50 to 60 s each on 16 vCPUs (AMD EPYC).", "Of these, the runs added for the analysis of the shells (methods run: r²SCAN) used 16 vCPU-minutes.", "Of these, the runs added for the analysis of the Fermi level (methods run: r²SCAN) used 13 vCPU-minutes.", "A calculation may also rest on runs that weren't added for it."]}}